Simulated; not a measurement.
{"formula": "FrSnSb", "space_group": "P6_3mc", "property": "refractive index and optical absorption", "method": {"name": "r²SCAN+rVV10 by independent particles, moved to HSE06's gap, without excitons, local fields, phonons or spin–orbit coupling", "program": "dft", "known_error": "In our test on PbTe, whose gap spin–orbit coupling nearly closes, this method falsely made it a solar cell of 28% efficiency."}, "notes": ["Coordinates of k are in the reciprocal axes of the conventional cell.", "The remaining notes are on the crystal's structure and ground state.", "Nearly all the compounds of Fr from which the hull is built are copies of like elements' compounds, so a missing competing phase is likelier than usual.", "The ground state's two gaps alone don't show whether spin–orbit coupling has inverted the bands.", "With spin–orbit coupling a gap in r²SCAN+rVV10 is usually too narrow, unless the bands are inverted, so it needn't be nearer the real one than the gap without."], "caution": "Some of these results are doubtful; see the notes after them.", "values": {"refractive_index_at_long_wavelengths": 3.44, "electronic_permittivity": 11.8, "refractive_index_at_589_nm": 3.74, "refractive_index_at_589_nm_by_polarisation": {"across c": 4.01, "along c": 3.11}, "birefringence_at_long_wavelengths": 0.148, "birefringence_at_589_nm": 0.906, "abbe_number": null, "onset_of_direct_absorption_at_1_per_μm_eV": 0.51, "onset_above_band_gap_eV": 0.08, "onset_of_direct_absorption_at_10_per_μm_eV": 1.75, "direct_absorption_at_589_nm_per_μm": 25, "efficiency_of_an_ideal_solar_cell_0.5_μm_thick_by_direct_absorption_percent": 10.1}, "structure": {"cell": {"a": 4.473, "c": 14.483}, "sites": [["Fr", "2b", "1/3", "2/3", 0], ["Sn", "2a", 0, 0, 0.2091], ["Sb", "2b", "1/3", "2/3", 0.3042]], "relaxed_in": "r²SCAN+rVV10", "starting_structure": "a guess, made by putting other elements into another crystal's structure, with its cell estimated from like compounds, by learned potentials and a fit to DFT's volumes"}, "ground_state": {"method": "r²SCAN+rVV10", "program": "dft", "energy_above_hull_meV_per_atom": 0, "magnetic_order": "none"}, "notes_on_the_results": {"notes": ["Spin–orbit coupling takes much of HSE06's least direct gap, so this spectrum, which lacks it, may be far from the real one.", "Every transition is moved up by 0.08 eV, which makes the least direct gap 0.51 eV, as in HSE06. The band gap in HSE06 is 0.42 eV, and without phonons nothing is absorbed between the two.", "The transition across r²SCAN+rVV10's least direct gap, at a point near k = (0.02, 0.02, 0), is allowed: its Kane energy 2|p|²/m is 2.61 eV, as a mean over polarisations (1.1 across c and 5.6 along c).", "The polarisations' onsets lie close together: their spread, from where one reaches 1 per μm to where all do, is 0.03 eV.", "Up to 8 eV, the mean ε₂, smoothed by 0.1 eV, has peaks of 2.1 at 0.6 eV, 19 at 3.1 eV, 14 at 4.0 eV and 4.4 at 6.1 eV.", "Light of 589 nm lies above the direct gap, so the index there is the real part of a complex one, which we haven't tested and which can change fast with the wavelength. The mean index doesn't rise from 656 nm to 486, where it is 4.23 and 3.79, so it has no Abbe number.", "Sunlight (AM1.5G) offers 66.8 mA/cm² above the band gap of 0.42 eV, of which a film 500 nm thick on a mirror, with no reflection at its front, absorbs 62.8 by direct transitions. With only the radiative loss of a perfect absorber with that gap, a film's efficiency would be 10.1%.", "Spin–orbit coupling, which is left out, narrows the least direct gap by 0.23 eV, and may move the onsets by as much. A solar cell's efficiency could be far from this one.", "Spin–orbit coupling may invert these bands, which would make this spectrum's edge false.", "The onsets share the error of HSE06's gap. In our tests on 27 semiconductors to which it gave under 1 eV, HSE06 missed the measured gap by 0.2 eV on average.", "The remaining notes are on the crystal's structure and ground state.", "In r²SCAN+rVV10, a gap as narrow as this crystal's is often half the real one, or less."]}, "run_times": {"this_property": ["HSE06 single point with band energies (6 atoms, 72 k-points, bands at 4 k-points): 24 s on 16 vCPUs (Intel Xeon).", "r²SCAN+rVV10 single point with independent-particle optics, 2 runs (6 atoms, 192 k-points): 42 s (1 k-point for the optics, 10 empty bands) and 6.2 min (43 empty bands, k·p interpolation between the k-points) on 4 vCPUs (Intel Xeon).", "Together these used 34 vCPU-minutes."]}}